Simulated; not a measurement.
{"formula": "SrScBS4", "space_group": "P2_1/m", "property": "elastic stiffness", "method": {"name": "r²SCAN, from the stresses under small strains with the atoms relaxed, at 0 K", "program": "dft", "known_error": "In our tests of r²SCAN on semiconductors and insulators without moments, the bulk modulus was typically 6% from the measured one (167 crystals), and the shear modulus 4%, mostly too high (57)."}, "notes": ["The remaining notes are on the crystal's structure and ground state.", "The gap in r²SCAN is typically 20 to 30% too narrow, by our tests."], "caution": "Some of these results are doubtful; see the notes after them.", "values": {"bulk_modulus_GPa": null, "shear_modulus_GPa": null, "young_modulus_GPa": null, "poisson_ratio": null, "elastically_stable": null, "elastic_constants_GPa": null, "density_g_per_cm3": 3.23}, "structure": {"cell": {"a": 5.992, "b": 6.264, "c": 7.788, "beta": 107.39}, "sites": [["Sr", "2e", 0.2315, 0.25, 0.433], ["Sc", "2e", 0.269, 0.25, 0.9464], ["B", "2e", 0.7216, 0.25, 0.8228], ["S", "2e", 0.9111, 0.25, 0.6576], ["S", "2e", 0.9194, 0.25, 0.0668], ["S", "4f", 0.4873, 0.509, 0.2194]], "relaxed_in": "r²SCAN", "starting_structure": "a calculated one from the Alexandria database"}, "ground_state": {"method": "r²SCAN", "program": "dft", "energy_above_hull_meV_per_atom": 81, "magnetic_order": "none"}, "notes_on_the_results": {"notes": ["Two cells with opposite strains lie on average 0.23 meV per atom lower than they would if their stress were linear in the strain, so the stresses give no reliable elastic constants. That happens where the structure is a shallow saddle at 0 K, so that a small strain of either sign tips its atoms off their places.", "A linear fit to the stresses all the same gives, in GPa, C₁₁ = 120, C₁₂ = 31.1, C₁₃ = 33.6, C₂₂ = 91.6, C₂₃ = 26.0, C₃₃ = 120, C₄₄ = 26.7, C₅₅ = 39.6, C₆₆ = −53.8, C₁₅ = −20.9, C₂₅ = 0.7, C₃₅ = 0.1, C₄₆ = −4.2 (atoms relaxed under strains of about 1%, x along a and y in the plane of a and b). By those the crystal would be mechanically unstable, but such a fit can't show that it is. These numbers may be far off, and don't count as results."]}, "run_times": {"this_property": ["r²SCAN relaxation in a fixed cell for the elastic constants, 9 runs (14 atoms, 72 k-points): from 9 s (5 steps) to 28 s (6 steps) on 16 vCPUs, summing to 3.0 min."]}}